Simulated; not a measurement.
{"formula": "InHf4N2S", "space_group": "P-6m2", "property": "relaxed structure and formation energy", "method": {"name": "r²SCAN", "program": "dft", "known_error": "On compounds other than oxides and halides in our tests, it missed measured formation enthalpies by 0.06 eV per atom and volumes by 1.6% on average. Its competing phases and elements may have used any of our builds. Put on one zero, their energies agreed within 0.13 meV per atom in nine of ten, but about one magnetic run in fifty ended in another state."}, "notes": ["A learned potential took the relaxation's first steps, and DFT finished it. No distortion of lower symmetry was looked for, except any that an order of spins or orbitals brings, so the crystal may be unstable against one.", "The values with spin–orbit coupling rest on a further run, with no atom moved. All the others leave it out.", "The hull is built from a list of measured and predicted phases of these elements, in the same method. Most of those were relaxed by a learned potential and then loosely by DFT, which in a few left the potential's cell as it was.", "In our tests the cohesive energies of 22 transition metals missed by 0.4 eV per atom on average, and a compound carries its elements' errors in proportion.", "The states at the Fermi level are averaged over about 0.1 eV.", "A label such as Hf1 counts that element's sites, in the structure's order.", "Our list of phases has no other structure of this formula, so none was compared."], "structure": {"cell": {"a": 3.285, "c": 13.296}, "sites": [["In", "1a", 0, 0, 0], ["Hf", "2g", 0, 0, 0.3647], ["Hf", "2h", "1/3", "2/3", 0.182], ["N", "2i", "2/3", "1/3", 0.2709], ["S", "1d", "1/3", "2/3", 0.5]], "relaxed_in": "r²SCAN", "before_relaxation": {"source": "a calculated one from the Open Quantum Materials Database", "space_group": "P-6m2", "cell": {"a": 3.284, "c": 13.324}, "sites": [["In", "1a", 0, 0, 0], ["Hf", "2g", 0, 0, 0.365], ["Hf", "2h", "1/3", "2/3", 0.1824], ["N", "2i", "2/3", "1/3", 0.2706], ["S", "1d", "1/3", "2/3", 0.5]]}}, "values": {"formation_energy_eV_per_atom": -1.392, "energy_above_hull_meV_per_atom": 77, "cohesive_energy_eV_per_atom": 6.44, "band_gap_eV": 0.0, "states_at_fermi_level_per_eV_per_atom": 0.3, "unenhanced_sommerfeld_coefficient_mJ_per_K2_per_mol_of_atoms": 0.71, "density_g_per_cm3": 11.88, "volume_Å3_per_atom": 15.53, "magnetic_order": "none", "formation_energy_with_spin_orbit_eV_per_atom": -1.392, "band_gap_with_spin_orbit_eV": 0.0, "states_at_fermi_level_with_spin_orbit_per_eV_per_atom": 0.32, "dimensions_of_bonding": 3, "is_polar": false, "nearest_neighbours_Å": {"Hf–N": 2.23, "Hf–S": 2.61, "In–Hf": 3.07}, "neighbours": {"In": "6 Hf at 3.07 Å and 6 In at 3.28 Å [anticuboctahedron]", "Hf1": "3 N at 2.27 Å, 3 S at 2.61 Å and 10 Hf (3 at 3.08, 6 at 3.28 and 1 at 3.60 Å) [HfN₃S₃ octahedron, angles 78 to 94°]", "Hf2": "3 N at 2.23 Å, 3 In at 3.07 Å and 9 Hf (3 at 3.08 and 6 at 3.28 Å)", "N": "6 Hf (3 at 2.23 and 3 at 2.27 Å)", "S": "6 Hf at 2.61 Å"}, "lowest_mixture_of_other_formulas": [{"formula": "Hf2InN", "space_group": "P6_3/mmc", "share_of_atoms": 0.5, "formation_energy_eV_per_atom": -1.136, "structure_is_by_analogy": true}, {"formula": "HfN", "space_group": "P6_3/mmc", "share_of_atoms": 0.25, "formation_energy_eV_per_atom": -1.918, "structure_is_from": "OQMD"}, {"formula": "HfS", "space_group": "P-6m2", "share_of_atoms": 0.25, "formation_energy_eV_per_atom": -1.689, "structure_is_from": "the Materials Project"}], "energy_above_that_mixture_meV_per_atom": 77}, "notes_on_the_results": {"notes": ["Through its 3 N and 3 S, Hf1 shares a face with 1 Hf, edges with 9 Hf, and corners with 9 Hf (Hf–N/S–Hf 137 to 179°). Through its 3 N, Hf2 shares edges with 3 Hf, and corners with 9 Hf (Hf–N–Hf 95 to 179°). That count leaves out In.", "The formation energy is relative to tetragonal In, hcp Hf, N₂ molecules and orthorhombic S₈.", "The HfN in the mixture lies 39 meV per atom below a measured form, which is in space group Fm-3m (COD 1539063).", "No lower state came from starting with parallel spins."]}, "run_times": {"relaxation_and_ground_state": ["The learned potential PET-MAD, first guess at the structure, which DFT may not use (8 atoms): 14 s on 4 vCPUs (AMD EPYC).", "r²SCAN single point, 5 runs (8 atoms): from 10 s (363 k-points, light settings) to 24 s (900 k-points) on 4 vCPUs (AMD EPYC), summing to 82 s.", "r²SCAN relaxation (8 atoms, 363 k-points, 6 steps): 22 s on 4 vCPUs (AMD EPYC).", "r²SCAN relaxation (8 atoms, 900 k-points, 4 steps): 14 s on 16 vCPUs (AMD EPYC).", "r²SCAN single point with band energies (8 atoms, 432 k-points, bands at 150 k-points): 31 s on 4 vCPUs (AMD EPYC).", "r²SCAN single point with density of states (8 atoms, 243 k-points, 1,944-point k-mesh for the density of states): 25 s on 4 vCPUs (AMD EPYC).", "r²SCAN+SOC single point with density of states (8 atoms, 243 k-points, 1,944-point k-mesh for the density of states): 28 s on 16 vCPUs (AMD EPYC).", "Together these used 23 vCPU-minutes."]}}